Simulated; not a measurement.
{"formula": "Rb2CeU3O12", "space_group": "R-3m", "property": "relaxed structure and formation energy", "method": {"name": "r²SCAN", "program": "dft", "known_error": "On compounds of Pa to Cm in our tests, with or without rVV10, it missed over 50 measured formation enthalpies by 0.07 to 0.08 eV per atom and 147 volumes by 2.2% on average. Its competing phases and elements may have used any of our builds. Put on one zero, their energies agreed within 0.13 meV per atom in nine of ten, but about one magnetic run in fifty ended in another state."}, "notes": ["A learned potential took the relaxation's first steps, and DFT finished it. No distortion of lower symmetry was looked for, except any that an order of spins or orbitals brings, so the crystal may be unstable against one.", "The values with spin–orbit coupling rest on a further run, with no atom moved. All the others leave it out. With Pa to Cm we haven't tested the coupling's effect on the formation energy against measurement, and it can differ much between functionals and between programs.", "The hull is built from a list of measured and predicted phases of these elements, in the same method. Most of those were relaxed by a learned potential and then loosely by DFT, which in a few left the potential's cell as it was.", "In our tests the cohesive energies of Th to Cm missed by up to 1 eV per atom.", "A label such as O1 counts that element's sites, in the structure's order.", "The formation energy is relative to bcc Rb, fcc Ce, α-U and O₂ molecules.", "Our list of phases has no other structure of this formula, so none was compared.", "Uranium has no stable isotope, so this crystal is radioactive.", "Where empty 5f levels set the gap, that in r²SCAN can be far narrower than a hybrid functional's, and we haven't tested it against measurement.", "With spin–orbit coupling a gap in r²SCAN is usually too narrow, so it needn't be nearer the real one than the gap without."], "structure": {"cell": {"a": 8.016, "c": 19.147}, "sites": [["Rb", "6c", 0, 0, 0.3435], ["Ce", "3a", 0, 0, 0], ["U", "9d", 0.5, 0, 0.5], ["O", "18h", 0.1228, 0.8772, 0.1866], ["O", "18h", 0.1351, 0.8649, 0.9356]], "relaxed_in": "r²SCAN", "before_relaxation": {"source": "a calculated one from the Alexandria database", "space_group": "R-3m", "cell": {"a": 8.042, "c": 19.245}, "sites": [["Rb", "6c", 0, 0, 0.3575], ["Ce", "3a", 0, 0, 0], ["U", "9d", 0.5, 0, 0.5], ["O", "18h", 0.1245, 0.8755, 0.1853], ["O", "18h", 0.1358, 0.8642, 0.936]]}}, "values": {"formation_energy_eV_per_atom": -3.147, "energy_above_hull_meV_per_atom": 65, "cohesive_energy_eV_per_atom": 6.26, "band_gap_eV": 2.08, "gap_is_direct": false, "least_direct_gap_eV": 2.1, "density_g_per_cm3": 5.69, "volume_Å3_per_atom": 19.73, "magnetic_order": "none", "formation_energy_with_spin_orbit_eV_per_atom": -3.191, "band_gap_with_spin_orbit_eV": 1.74, "least_direct_gap_with_spin_orbit_eV": 1.77, "dimensions_of_bonding": 3, "is_polar": false, "nearest_neighbours_Å": {"U–O": 2.01, "Ce–O": 2.24, "Rb–O": 3.1}, "neighbours": {"Rb": "6 O (3 at 3.10 and 3 at 3.46 Å) [3 more O at 3.92 Å]", "Ce": "6 O at 2.24 Å [CeO₆ octahedron]", "U": "6 O (2 at 2.01 and 4 at 2.11 Å) [UO₆ octahedron]", "O1": "2 U at 2.11 Å (143° apart) and 1 Rb at 3.46 Å", "O2": "1 U at 2.01 Å, 1 Ce at 2.24 Å and 1 Rb at 3.10 Å"}, "shortest_distances_of_other_pairs_Å": {"Ce–U": 3.94}, "lowest_mixture_of_other_formulas": [{"formula": "Rb2U2O7", "space_group": "Imma", "share_of_atoms": 0.611, "formation_energy_eV_per_atom": -3.064, "structure_is_by_analogy": true}, {"formula": "UO3", "space_group": "I4/mmm", "share_of_atoms": 0.222, "formation_energy_eV_per_atom": -3.24, "structure_is_from": "our own calculations"}, {"formula": "CeO2", "space_group": "Fm-3m", "share_of_atoms": 0.167, "formation_energy_eV_per_atom": -3.718, "structure_is_from": "the Materials Project"}], "energy_above_that_mixture_meV_per_atom": 65}, "notes_on_the_results": {"notes": ["Through its 6 O, Ce shares corners with 6 U. Through its 6 O, U shares corners with 2 Ce and 4 U (U–O–U 143°). That count leaves out Rb.", "The Rb₂U₂O₇ in the mixture lies 12 meV per atom below a measured form, which is in space group P2_1/c (COD 1529012).", "No moments survive from a start with parallel spins.", "The band gap is indirect, from the zone-boundary point k = (0.5, 0, 0.5) to Γ. The least direct gap lies at the zone-boundary point k = (0.5, 0, 0.5). Here k is in the reciprocal axes of the conventional cell."]}, "run_times": {"relaxation_and_ground_state": ["The learned potential PET-OMat, first guess at the structure, which DFT may not use (18 atoms): 8 s on 4 vCPUs (AMD EPYC).", "r²SCAN single point, 3 runs (18 atoms): from 7 s (16 k-points) to 23 s (5×5×5 k-mesh) on 4 vCPUs (Intel Xeon), summing to 53 s.", "r²SCAN relaxation (18 atoms, 3×3×3 k-mesh, 8 steps): 1.8 min on 4 vCPUs (Intel Xeon).", "r²SCAN single point with band energies (18 atoms, 3×3×3 k-mesh, bands at 43 k-points): 6 s on 16 vCPUs (Intel Xeon).", "r²SCAN single point with band energies, 2 runs (18 atoms, 3×3×3 k-mesh): 20 s (bands at 22 k-points) and 21 s (bands at 20 k-points) on 4 vCPUs (Intel Xeon).", "r²SCAN+SOC single point with band energies, 2 runs (18 atoms, 16 k-points): 5 s (bands at 10 k-points) and 6 s (with a search for the band edges over many further k-points) on 16 vCPUs (AMD EPYC).", "Together these used 18 vCPU-minutes."]}}